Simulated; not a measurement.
{"formula": "NaCuHfTeSe2", "space_group": "Cmcm", "property": "electric field gradients and quadrupole couplings", "method": {"name": "r²SCAN", "program": "dft", "known_error": "In our tests on 74 crystals, 83 quadrupole couplings of various elements lay typically 10% from the measured ones, and within 25% four times in five, though small ones can be far off."}, "notes": ["The gradients are for atoms at rest. Vzz is the tensor's principal value of largest size. A coupling is the size of eQVzz/h, for the isotope's tabulated quadrupole moment Q (Stone, IAEA, INDC(NDS)-0833, 2021).", "Spin–orbit coupling is left out, which can move the gradients at and beside Hf and Te. In our tests it moved some heavy elements' by next to nothing, and Bi's in Bi₂Se₃ by over half.", "The remaining notes are on the crystal's structure and ground state.", "The ground state's two gaps alone don't show whether spin–orbit coupling has inverted the bands.", "r²SCAN puts Cu's and Ag's filled d levels too high, so such a compound's gap is typically 0.6 to 1.1 eV too narrow, and can close."], "caution": "Some of these results are doubtful; see the notes after them.", "structure": {"cell": {"a": 3.879, "b": 14.097, "c": 10.516}, "sites": [["Na", "4c", 0, 0.2195, 0.25], ["Cu", "4c", 0, 0.5256, 0.25], ["Hf", "4a", 0, 0, 0], ["Te", "4c", 0, 0.9051, 0.25], ["Se", "8f", 0, 0.3763, 0.5633]], "relaxed_in": "r²SCAN", "starting_structure": "a calculated one from the Open Quantum Materials Database"}, "values": {"sites": {"Na": {"Vzz_1e21_V_per_m2": 0.25, "asymmetry": 0.65, "isotope": "23Na", "quadrupole_coupling_size_MHz": 0.634, "highest_NQR_line_MHz": 0.339}, "Cu": {"Vzz_1e21_V_per_m2": -1.01, "asymmetry": 0.98, "isotope": "63Cu", "quadrupole_coupling_size_MHz": 5.35, "highest_NQR_line_MHz": 3.07}, "Hf": {"Vzz_1e21_V_per_m2": 10.8, "asymmetry": 0.07, "isotope": "177Hf", "quadrupole_coupling_size_MHz": 880, "highest_NQR_line_MHz": 189}, "Te": {"Vzz_1e21_V_per_m2": -5.12, "asymmetry": 0.44}, "Se": {"Vzz_1e21_V_per_m2": 6.63, "asymmetry": 0.72}}}, "ground_state": {"method": "r²SCAN", "program": "dft", "energy_above_hull_meV_per_atom": 30, "magnetic_order": "none"}, "notes_on_the_results": {"notes": ["By Löwdin's projections, Cu's d orbitals hold 9.77 electrons, and dxy + dx²−y² − (dxz + dyz)/2 − dz² is 0.00, with z along the axis of Vzz. These counts move charge from anions to cations, so they compare only between sites with like neighbours, and to about 0.03 electron. A positive imbalance makes Vzz more positive, but uneven p orbitals, which aren't counted, often outweigh it.", "Where the asymmetry is near 1, Vzz's sign and axis say little."]}, "run_times": {"this_property": ["r²SCAN single point with electric field gradients, 2 runs (12 atoms): 12 s (432 k-points) and 48 s (648 k-points) on 16 vCPUs.", "r²SCAN single point (12 atoms, 432 k-points): 37 s on 16 vCPUs (Intel Xeon).", "Together these used 26 vCPU-minutes."]}}